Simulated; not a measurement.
{"formula": "BaCu4S3", "space_group": "Pnma", "property": "orbital make-up of the electronic states", "method": {"name": "r²SCAN, with Löwdin's projections of the states", "program": "our DFT code", "known_error": "In our tests on 61 crystals, our DFT code and VASP agreed within 0.05 eV on a centre and 1 point on a share nine times in ten, but another choice of orbitals often changes a share by 10 to 60% of itself, and typically moves a centre by 0.1 eV, or by 0.3 for an early metal's d and 0.7 for a metal's p."}, "notes": ["Our DFT code projects the states on free atoms' orbitals, made orthogonal by Löwdin's method, and our own script averages over energy, so counts and shares are approximate.", "A shell's centre is the mean energy of the middle 80% of its filled states, over all its element's atoms, and its marks are the means around their 10% and 90% points. Its count includes its share of the bonds, so a formally empty shell has one too.", "Energies are from the valence-band top, and states are counted down to −12 eV, or −17 for Ba 5p and S 3p. A shell may have gaps between its marks, so its centre is a mean and needn't be a level. Weight in a distant band can pull a mark far out, and the centre too.", "The shares of the highest filled and the lowest empty state are means over any states that are degenerate with them. Those within 0.3 eV can differ, since a flatter band nearby can outweigh that state.", "The empty d shell of Ba is projected on for the shares, and not for the counts.", "The d shell of Ba is wide enough to take in part of the neighbours' states, so its weight in the filled states can be too high.", "These states are calculated without spin–orbit coupling, which would split Ba 5p.", "The remaining notes are on the crystal's structure and ground state.", "r²SCAN puts Cu's and Ag's filled d levels too high, so such a compound's gap is typically 0.6 to 1.1 eV too narrow, and can close."], "caution": "Some of these results are doubtful; see the notes after them.", "structure": {"cell": {"a": 10.302, "b": 4.007, "c": 14.156}, "sites": [["Ba", "4c", 0.2446, 0.25, 0.0004], ["Cu", "4c", 0.0344, 0.25, 0.3587], ["Cu", "4c", 0.185, 0.25, 0.748], ["Cu", "4c", 0.4355, 0.25, 0.7528], ["Cu", "4c", 0.4684, 0.25, 0.3496], ["S", "4c", 0.0599, 0.25, 0.6105], ["S", "4c", 0.248, 0.25, 0.3144], ["S", "4c", 0.4492, 0.25, 0.5983]], "relaxed_in": "r²SCAN", "starting_structure": "a measured one from the Crystallography Open Database"}, "values": {"filled_shells": {"Ba 5p": {"electrons_per_atom": 6.0, "centre_eV": -13.58, "lower_mark_eV": -14.6, "upper_mark_eV": -12.9}, "Cu 3d": {"electrons_per_atom": 9.8, "centre_eV": -2.59, "lower_mark_eV": -4.4, "upper_mark_eV": -1.3}, "S 3p": {"electrons_per_atom": 5.1, "centre_eV": -4.18, "lower_mark_eV": -6.3, "upper_mark_eV": -1.0}}, "shares_within_0.3_eV_of_the_valence_band_top_percent": {"Cu 3d": 50, "S 3p": 45, "Ba 5d": 1, "the rest": 3}, "shares_within_0.3_eV_of_the_conduction_band_bottom_percent": {"Ba 5d": 29, "S 3p": 10, "Cu 3d": 8, "the rest": 53}, "shares_of_the_highest_filled_state_percent": {"S 3p": 50, "Cu 3d": 48, "the rest": 2}, "shares_of_the_lowest_empty_state_percent": {"Ba 5d": 54, "S 3p": 9, "Cu 3d": 8, "the rest": 29}}, "ground_state": {"method": "r²SCAN", "program": "our DFT code", "energy_above_hull_meV_per_atom": 10, "magnetic_order": "none"}, "notes_on_the_results": {"notes": ["The highest energy at which Ba 5p holds most of the states is −12.76 eV, and the next band begins 5.85 eV above that.", "The rest of the states lies in shells that aren't named, such as most elements' outer s, or in no orbital, as between the atoms. At the conduction-band bottom it is so large that the named shells are a poor description. Most metals' empty p shells aren't projected on, so their neighbours' counts and shares take in part of that weight.", "The remaining notes are on the crystal's structure and ground state.", "The crystal's relaxation moved far from the starting structure.", "Its cell's c ends 7% longer than in the measured structure from which it began, which is beyond the usual error."]}, "run_times": {"this_property": ["Our DFT code, r²SCAN single point with density of states, 2 runs (32 atoms, 63 k-points, 336-point k-mesh for the density of states): 1.9 to 2.4 min each on 16 vCPUs (AMD EPYC).", "Of these, the runs added for the analysis of the shells (methods run: r²SCAN) used 31 vCPU-minutes.", "Of these, the runs added for the analysis of the band edges (methods run: r²SCAN) used 38 vCPU-minutes.", "A calculation may also rest on runs that weren't added for it."]}}